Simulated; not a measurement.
{"formula": "Y3NiAg2In3", "space_group": "P-62m", "property": "plasma frequency and Fermi velocity", "method": {"name": "r²SCAN", "program": "The DFT code and BoltzTraP2 26.3.1", "known_error": "In our tests on 28 metals, its plasma frequencies missed the measured ones by 13% in the median and were mostly too high, most of all in the magnets Fe and FeSn, at 1.7 and 2.6 times the measured."}, "notes": ["BoltzTraP2 interpolated the bands from 247 irreducible k-points. The sums over the Fermi surface are at 300 K, without spin–orbit coupling. The plasma frequency is Drude's, unscreened. All electrons are taken to have one mean free path λ, which isn't calculated. Correlations that make electrons heavier are left out."], "values": {"plasma_frequency_eV": 3.6, "rms_fermi_velocity_1e5_m_per_s": 4.42, "resistivity_times_mean_free_path_1e-16_ohm_m2": 17.9, "lowest_plasma_frequency_eV": 2.66, "highest_plasma_frequency_eV": 4.98, "resistivity_times_mean_free_path_along_best_axis_1e-16_ohm_m2": 9.42, "resistivity_times_mean_free_path_along_worst_axis_1e-16_ohm_m2": 32.3}, "structure": {"cell": {"a": 7.658, "c": 3.91}, "sites": [["Y", "3f", 0.3991, 0, 0], ["Ni", "1a", 0, 0, 0], ["Ag", "2d", "1/3", "2/3", 0.5], ["In", "3g", 0.7549, 0, 0.5]], "relaxed_in": "r²SCAN", "starting_structure": "a calculated one from the Open Quantum Materials Database"}, "ground_state": {"method": "r²SCAN", "program": "dft", "energy_above_hull_meV_per_atom": 0, "magnetic_order": "none"}, "notes_on_the_results": {"notes": ["The plasma frequency is 2.66 eV in the ab plane and 4.98 along c, with a root mean square of 3.60. On their own k-mesh, these sums have 0.56 states per eV and atom at the Fermi level.", "The resistivity times λ is 32.3 × 10⁻¹⁶ Ω m² in the ab plane and 9.42 along c, with a harmonic mean of 17.9."]}, "run_times": {"this_property": ["r²SCAN single point with band energies, 2 runs (9 atoms, 250 k-points): 23 s (bands at 49 k-points) and 37 s (bands at 108 k-points) on 4 vCPUs (AMD EPYC).", "r²SCAN single point with band energies, 3 runs (9 atoms, 250 k-points): from 13 s (bands at 247 k-points) to 22 s (bands at 320 k-points) on 16 vCPUs (AMD EPYC), summing to 56 s.", "BoltzTraP2, band interpolation and Boltzmann transport, 3 runs (9 atoms, 6 bands): from 6 s (247 irreducible k-points) to 7 s (108 irreducible k-points) on 4 vCPUs (AMD EPYC), summing to 20 s.", "Together these used 20 vCPU-minutes."]}}